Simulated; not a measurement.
{"formula": "LiTaO3", "space_group": "R-3c", "property": "large polarons", "method": {"name": "r²SCAN, by Fröhlich's model and Feynman's solution of it, from the band masses, the Born charges and the vibrations at Γ", "program": "dft", "known_error": "In our tests on six simple semiconductors and halides, the electrons' coupling lay within 20% of the value that follows from measurements in five (listed by Devreese, arXiv:cond-mat/0004497) and was half of it in CuCl (whose measured phonon we took from memory), and holes, edges of d or f bands and compounds of Pb, Bi or Po weren't tested."}, "notes": ["Spin–orbit coupling is left out. Where an edge is made of the levels of Ta, other than s levels, it can change that carrier's mass severalfold, and the other values change with the mass.", "Masses are in electron masses, at the polar phonons' energy from each band edge, and α is the Fröhlich coupling. The model leaves out short-range forces, which can trap a carrier whatever its α.", "Here k is in the reciprocal vectors of the cell that is given.", "The remaining notes are on the crystal's structure and ground state.", "In a wide-gap oxide of Ti, V, Nb, Ta, Mo or W, the gap in r²SCAN is typically 0 to 15% below the measured edge of absorption, by our tests."], "caution": "Some of these results are doubtful; see the notes after them.", "structure": {"cell": {"a": 5.181, "c": 13.685}, "sites": [["Li", "6a", 0, 0, 0.25], ["Ta", "6b", 0, 0, 0], ["O", "18e", 0.379, 0, 0.25]], "relaxed_in": "r²SCAN", "starting_structure": "a calculated one from the Open Quantum Materials Database"}, "values": {"electron_frohlich_coupling": null, "electron_polaron_binding_meV": null, "electron_polaron_mass_m_e": null, "hole_frohlich_coupling": null, "hole_polaron_binding_meV": null, "hole_polaron_mass_m_e": null, "mean_longitudinal_polar_phonon_meV": null}, "ground_state": {"method": "r²SCAN", "program": "dft", "energy_above_hull_meV_per_atom": 17, "magnetic_order": "none"}, "notes_on_the_results": {"notes": ["A vibration at Γ is imaginary, at 173i cm⁻¹, so the crystal would distort. That vibration's kinetic energy is 57% Li and 41% O.", "ε∞ is 4.90. What follows is for the undistorted crystal, and leaves out any vibration that stays imaginary with the long wave's own field. By the others, 1/ε∞ − 1/ε₀, as a mean over directions, is 0.200. The longitudinal polar modes that screen most lie between 34 and 104 meV. One mean stands for them only roughly. Of all this, only ε∞ counts as a value.", "Electrons, at the zone-boundary point k = (0, 0.5, 1): the conductivity mass is 0.68, and α uses ⟨√m⟩² = 0.85. Summed over the polar modes, α is 2.46, and with a mean phonon of 81 meV the length √(ħ/2mω) is 7.4 Å. The polaron is bound by 206 meV, and its mass is 1.4. With the band's anisotropy, the coupling is taken to add to the polaron's mass as α = 3.22 would in a round band. By direction and band, the masses run from about 0.37 to 5.6 or more, so one mass stands for them only roughly. None of these numbers for the electrons counts as a value, since the crystal would distort, and since in r²SCAN another valley at Γ, or a flat stretch of the band, lies within 0.05 eV of their edge, and the model leaves that out.", "Holes, at a point near k = (0.15, 0.15, 0): the conductivity mass is 0.71, and α uses ⟨√m⟩² = 2.7. Summed over the polar modes, α is 4.35, and with a mean phonon of 81 meV the length √(ħ/2mω) is 4.2 Å. That is only a few atomic spacings, so the model's values are rough, and the carrier may well trap itself and hop. The polaron is bound by 376 meV, and its mass is 1.3. With the band's anisotropy, the coupling is taken to add to the polaron's mass as α = 2.97 would in a round band. By direction and band, the masses run from about 1.5 to 8.0 or more, so one mass stands for them only roughly. None of these numbers for the holes counts as a value, since the crystal would distort, and since in some directions their band turns back short of the energy at which its mass is fitted, which can make the conductivity mass several times too light, and since in r²SCAN another valley at Γ, or a flat stretch of the band, lies within 0.05 eV of their edge, and the model leaves that out.", "The remaining notes are on the crystal's structure and ground state.", "The crystal lies 17 meV per atom above another structure of this formula, a measured one (COD 2101846) in space group R3c."]}, "run_times": {"this_property": ["r²SCAN DFPT Γ-point phonons, permittivity and Born charges with their ground state (10 atoms, 108 k-points, further k-points of its own for the field's response): 18 s on 16 vCPUs (AMD EPYC).", "r²SCAN single point with band energies, 6 runs (10 atoms, 108 k-points): from 5 s (bands at 3 k-points) to 12 s (bands at 197 k-points) on 4 vCPUs, summing to 39 s.", "Together these used 7.4 vCPU-minutes."]}}